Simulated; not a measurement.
{"formula": "Mo2AlGe3", "space_group": "P1", "property": "Bader charges", "method": {"name": "r²SCAN, with Bader's analysis of the density", "program": "our DFT code", "known_error": "In our tests on over 100 crystals, our DFT code's and VASP's mean charges of an element differed by 0.01 e in the median, and by about 0.3 e at most, in perchlorates, where our DFT code's match a calculation with all the electrons."}, "notes": ["Sites are numbered by element in the order of the structure's list, and are given only where an element's atoms differ by 0.05 e or more.", "A Bader charge is not an oxidation state: in a salt it's usually smaller, and in an alloy it also counts how the atoms share the space.", "Our own script averages the atoms' charges, and gives any maximum of the density on a bond between two like atoms of a non-metal or metalloid to those atoms.", "Electrons between the atoms, as in an electride, count as an atom's unless the density has a maximum there."], "structure": {"cell": {"a": 4.816, "b": 4.818, "c": 13.39, "alpha": 90.01, "beta": 90.24, "gamma": 119.98}, "sites": [["Mo", "1a", 0, 0, 0], ["Mo", "1a", -0.0009, 0.9955, 0.4964], ["Mo", "1a", 0.4988, 0.4967, 0.3363], ["Mo", "1a", 0.5009, 0.4981, 0.8367], ["Mo", "1a", 0.9979, 0.4966, 0.6631], ["Mo", "1a", 0.998, 0.5002, 0.1666], ["Al", "1a", 0.171, 0.8308, 0.8322], ["Al", "1a", 0.6604, 0.8332, 0.1658], ["Al", "1a", 0.6638, 0.831, 0.6683], ["Ge", "1a", 0.1689, 0.8314, 0.332], ["Ge", "1a", 0.3263, 0.1607, 0.6694], ["Ge", "1a", 0.3324, 0.1709, 0.166], ["Ge", "1a", 0.3384, 0.6795, 0.9996], ["Ge", "1a", 0.3415, 0.6733, 0.5022], ["Ge", "1a", 0.6604, 0.3233, 0.5015], ["Ge", "1a", 0.6688, 0.331, 0.9993], ["Ge", "1a", 0.8246, 0.1583, 0.3311], ["Ge", "1a", 0.833, 0.1623, 0.8307]], "relaxed_in": "r²SCAN", "starting_structure": "a calculated one from the Materials Project"}, "values": {"mean_charges_e": {"Mo": -0.07, "Al": 1.55, "Ge": -0.47}, "charges_of_unlike_sites_e": {"Mo1": -0.1, "Mo2": 0.22, "Mo3": 0.2, "Mo4": -0.33, "Mo5": -0.35, "Mo6": -0.08, "Ge1": -0.23, "Ge2": -0.7, "Ge3": -0.48, "Ge4": -0.69, "Ge5": -0.47, "Ge6": -0.23, "Ge7": -0.24, "Ge8": -0.47, "Ge9": -0.71}, "mean_basin_volumes_Å3": {"Mo": 17.0, "Al": 7.5, "Ge": 16.1}}, "ground_state": {"method": "r²SCAN", "program": "our DFT code", "energy_above_hull_meV_per_atom": 16, "magnetic_order": "none"}, "run_times": {"this_property": ["Our DFT code, r²SCAN single point with Bader charges (18 atoms, 360 k-points): 53 s on 16 vCPUs (AMD EPYC)."]}}